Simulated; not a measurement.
{"formula": "CoFe2O4", "space_group": "Imma", "property": "relaxed structure and ground state", "method": {"name": "vdW-DF3-opt2", "program": "VASP 6.6.1", "in_general": "The crystal is relaxed with density functional theory in VASP, a plane-wave PAW code, using vdW-DF3-opt2, a nonlocal van der Waals functional, with spin. DFT starts from a learned potential's guess (PET-MAD or PET-OMat) where that lies near the starting structure, and from the starting structure too where the guess goes far. A few collinear magnetic orders are tried wherever a moment survives, and the relaxation keeps the starting symmetry unless such an order lowers it. All this is at 0 K, for perfectly ordered crystals, without zero-point energy, spin–orbit coupling or a Hubbard U. VASP gives the energies, forces and stresses, and our own optimiser moves the atoms and the cell, with the stress corrected for the finite cutoff.", "caveats": ["This functional's exchange is a GGA's, which makes a magnetic insulator's gap far too narrow, or closes it. In our test rev-vdW-DF2 gave NiCl₂ 1.0 eV, where HSE06 gave 4.2.", "The ground state's runs didn't search the filling of the open d or f shell, so a state of lower energy, perhaps with a gap, may have been missed.", "The real crystal is a cubic spinel that is mostly inverse, with Co and Fe mixed on the octahedral sites. This is an ordered model of the wholly inverse one, in Imma, whose a and b axes lie at 45° to the cube's."]}, "notes": ["This functional's exchange is a GGA's, which makes a magnetic insulator's gap far too narrow, or closes it. In our test rev-vdW-DF2 gave NiCl₂ 1.0 eV, where HSE06 gave 4.2."], "values": {"volume_Å3_per_atom": 9.85, "density_g_per_cm3": 5.65, "formation_energy_eV_per_atom": -1.32, "band_gap_eV": 0.0, "magnetic_order": "ferrimagnetic", "net_spin_moment_μB_per_formula_unit": 0.33, "largest_atomic_spin_moment_μB": 3.3}, "structure": {"cell": {"a": 5.741, "b": 5.866, "c": 8.194}, "sites": [["Co", "4a", 0, 0, 0], ["Fe", "4c", 0.25, 0.25, 0.25], ["Fe", "4e", 0, 0.25, 0.629], ["O", "8h", 0, 0.0083, 0.2398], ["O", "8i", 0.226, 0.25, 0.0062]], "relaxed_in": "vdW-DF3-opt2", "starting_structure": "a guess, made by putting its elements into the structure of NiFe2O4 from the Materials Project", "before_relaxation": {"space_group": "Imma", "cell": {"a": 5.936, "b": 5.939, "c": 8.341}, "sites": [["Co", "4a", 0, 0, 0], ["Fe", "4c", 0.25, 0.25, 0.25], ["Fe", "4e", 0, 0.25, 0.6225], ["O", "8h", 0, 0.0135, 0.2477], ["O", "8i", 0.2404, 0.25, 0.0084]]}}, "notes_on_the_results": {"notes": ["Relaxed CoFe₂O₄: space group Imma, 14 atoms in the primitive cell, 9.85 Å³ per atom, 5.65 g/cm³", "Neighbours: Co has 6 O (4 at 1.96 and 2 at 1.97 Å) [CoO₆ octahedron, angles 83 to 97°]. Fe1 has 6 O (2 at 2.00 and 4 at 2.02 Å) [FeO₆ octahedron, angles 85 to 95°]. Fe2 has 4 O (2 at 1.86 and 2 at 1.92 Å) [FeO₄ tetrahedron]. O1 has 3 Fe (1 at 1.86 and 2 at 2.02 Å) and 1 Co at 1.97 Å. O2 has 2 Fe at 1.92 and 2.00 Å and 2 Co at 1.96 Å. The shortest Fe–Fe distance is 2.87 Å, Co–Fe 2.90 Å and Co–Co 2.93 Å.", "Formation energy: −1.320 eV per atom, from ferromagnetic hcp Co (space group P6_3/mmc), ferromagnetic bcc Fe (space group Im-3m) and O₂ molecules.", "Magnetism: ferrimagnetic, with a net moment of 0.33 μB per formula unit (μ₀M = 0.056 T). Spins are parallel out to 2.87 Å, and opposed in all of the Fe1–Fe2 pairs at 3.42 Å and in none of the Fe2–Fe2 pairs at 3.49 Å. The moments within atomic spheres, whose radii are about 0.4 of each atom's shortest bond and so grow with it, are Co 0.33, Fe1 3.30, Fe2 −3.07 μB.", "This is the lowest state found from 38 collinear starts. On one structure close to the final one, rougher runs with fewer k-points give the states these energies in meV per Fe, by the share of pairs that are opposed: this order (none of Fe1–Fe1 at 2.87 Å and all of Fe1–Fe2 at 3.42 Å), −216; none of Fe1–Fe1 at 2.87 Å and 2/3 of Fe1–Fe2 at 3.42 Å, −107; all of Fe1–Fe1 at 2.87 Å and half of Fe1–Fe2 at 3.42 Å, −11.9; parallel (1.0 to 3.1 μB on Fe), 0. With each relaxed and with the full k-points, this state lies 56 meV per Fe below parallel spins. The list leaves out further states, from +44 up.", "Band gap (vdW-DF3-opt2): none, so it is a metal. The density of states at the Fermi level, averaged over about 0.1 eV, is 0.57 per eV per atom. Its spin polarisation is 3%, in favour of the minority spin."]}, "run_times": {"this_calculation": ["The learned potential PET-OMat, first guess at the structure, which DFT may not use (14 atoms): 10 s on 4 vCPUs (Intel Xeon).", "VASP, vdW-DF3-opt2 single point, 35 runs (14 atoms): from 85 s (5×5×5 k-mesh, light settings) to 54 min (5×5×5 k-mesh, spin-polarised, light settings) on 16 vCPUs, summing to 6.9 h.", "VASP, vdW-DF3-opt2 single point, 12 runs (28 atoms, 64 k-points, spin-polarised, light settings): 5.0 to 92 min each on 32 vCPUs, summing to 4.3 h.", "The learned potential PET-OMat, finite-difference Hessian to precondition DFT's relaxation, 10 runs: from 9 s (14 atoms) to 19 s (28 atoms) on 4 vCPUs, summing to 2.0 min.", "VASP, vdW-DF3-opt2 relaxation, 6 runs (14 atoms, spin-polarised): from 21 min (180 k-points, 4 steps) to 2.7 h (5×5×5 k-mesh, 16 steps) on 16 vCPUs, summing to 5.4 h.", "VASP, vdW-DF3-opt2 relaxation, 4 runs (28 atoms, spin-polarised): from 41 min (72 k-points, 4 steps) to 93 min (90 k-points, 10 steps) on 32 vCPUs (AMD EPYC), summing to 4.6 h.", "VASP, vdW-DF3-opt2 single point with band energies (14 atoms, 7×7×7 k-mesh, bands at 153 k-points, spin-polarised): 15 min on 16 vCPUs (Intel Xeon).", "Together these used 484 vCPU-hours."]}}